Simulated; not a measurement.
{"property": "adsorption energy", "adsorbate": "HBr", "adsorbate_name": "hydrogen bromide", "adsorbate_formula": "HBr", "surface": "bare amorphous InGaZnO₄", "series": ["Adsorption of the hydrides of Ge, As, Se and Br on bare amorphous InGaZnO₄, changing the element", "Adsorption of the hydrogen halides on bare amorphous InGaZnO₄, changing the halogen"], "definition": "The energy of the slab with one adsorbate, less those of the relaxed clean slab and the free adsorbate, so that a negative one means binding. It has no zero-point, thermal or spin–orbit term.", "method": "Plane-wave PAW DFT, with a dipole correction and Gaussian smearing of 0.01 eV, extrapolated to none. r²SCAN+rVV10 relaxed the slabs at a cutoff of 570 eV with the Γ point. rev-vdW-DF2, RPBE-D3, HSE06-D3 and ωB97M-V are self-consistent single points on those structures, at 510 eV (570 for ωB97M-V). D3 is the dftd3 library's, with zero damping for RPBE and Becke–Johnson damping for HSE06. The free adsorbate is in a box, at Γ. The DFT code's cutoffs are the middle of a smooth edge, and its single points have its search for lower electronic states. The slab's runs have no spin, and that with the adsorbate was tested for a magnetic state.", "slab": "The slab was cut from a glass that the learned potential PET-MAD-S 1.6 quenched from the melt, and that r²SCAN+rVV10 relaxed to zero stress. Its lower part is held, and carries three split water molecules. That potential placed the water, and annealed the slab, and r²SCAN+rVV10 then chose among several forms. Its cell has 51 O, 12 Zn, 12 In, 12 Ga and 6 H, and one adsorbate on one side, which is 0.86 per nm².", "search": "The learned potential PET-MAD with D3 proposed poses from 80 starts and 24 further moves, and a second search proposed other sites for a product. DFT took a few steps in 20 trials, and went on to relax 11. The search was for the whole molecule, and didn't look for its reactions, whose products may lie much lower. Starts were put in contact, so a barrier may lie between the gas and a structure here.", "known_errors": "Against 25 measured energies of small molecules on bare MgO, TiO₂ and ZnO, r²SCAN+rVV10 passed our check. It missed them by 0.12 eV on average (20% of their mean), always binding too strongly, and changes between like cases by 0.08 eV (23%). The other methods' errors in the energies were 9% in rev-vdW-DF2, 17% in RPBE-D3, 24% in HSE06-D3 and 19% in ωB97M-V. None of those adsorbates split or took the slab's atoms, so this case counts as unchecked. In 76 adsorptions of molecules on silicon and, less often, its oxide and nitride, mostly weak ones, the mean differences from our values corrected to CCSD(T) were 8% (0.05 eV) for r²SCAN+rVV10, 10% for rev-vdW-DF2, 12% for ωB97M-V, 15% for RPBE-D3 and 17% for HSE06-D3. In 70 random cases, two searches that were at least as thorough as this one differed by over 0.05 eV in five (by up to 1.2 eV, or about 50%), and in a sixth only one of them found a minimum with the molecule whole. So a lower structure is missed in a few per cent or more. In 25 cases, 1.3 to 2 times the area moved the energy by 0.02 eV on average (1%), and 0.19 at most. In 27 cases on nine crystalline faces, a slab half as thick again moved it by 0.01 eV on average (1%) and 0.08 at most, but on rutile TiO₂(110) the thickness moved it by up to 0.3 eV (12%). ", "notes": ["This is one patch of 1.2 nm² of one glass, whose sites differ from each other and from other patches'."], "outcome": "No start stayed whole when DFT relaxed it, even one that began with no bond to the surface, so there is no value for the whole adsorbate. The rest is for the lowest product of those starts or of the same at other sites, which needn't be the lowest that there is.", "energy_of_that_product_eV": {"r²SCAN+rVV10": -2.82, "rev-vdW-DF2": -2.47, "RPBE-D3": -2.4, "HSE06-D3": -2.88, "ωB97M-V": -2.86}, "agreement": "The 5 functionals agree on the sign. They span 0.48 eV, or 17% of r²SCAN+rVV10's value.", "in_r²SCAN+rVV10": {"geometry": {"about": "A bond here is a distance within 0.4 Å of the sum of two covalent radii, or 0.3 Å with H.", "binding": "It is split into Br (bonded to the surface's Zn) and H (bonded to the surface's O). Within the adsorbate 1 Br–H bond opened.", "bonds_to_the_surface": {"adsorbate H to surface O (which had bonds to 1 Ga and 1 In)": {"ang": [0.98], "bond_index_ICOBI": [0.74]}, "adsorbate Br to surface Zn (which had bonds to 3 O)": {"ang": [2.44, 2.53], "bond_index_ICOBI": [0.3, 0.24]}}, "height_of_its_lowest_Br_over_the_outermost_O_ang": 0.76, "largest_move_in_the_slab_but_for_H_ang": {"Zn": 0.57}, "shortest_distance_to_its_periodic_images_ang": 7.17}, "rVV10's_term_within_the_whole_eV": -0.18, "bader_charges_e": {"net_on_the_adsorbate's_atoms": 0.07, "at_its_closest_bonds_before_and_after": {"adsorbate H": [0.13, 0.62], "surface O (which had bonds to 1 Ga and 1 In)": [-1.18, -1.24], "adsorbate Br": [-0.13, -0.56], "surface Zn (which had bonds to 3 O)": [1.28, 1.25]}}, "dipole_of_the_free_adsorbate_debye": 0.83, "shift_of_the_vacuum_level_on_adsorption_eV": -0.12, "other_relaxed_structures": [{"binding": "It is split into Br (bonded to the surface's Zn) and H (bonded to the surface's O). Within the adsorbate 1 Br–H bond opened.", "energy_from_the_same_zero_eV": -2.6}], "structure": {"about": "In Å, from the slab's nearest atom, with z along the outward normal.", "cell_ang": [[10.829, 0.0, 0.0], [0.318, 10.751, 0.0], [0.0, 0.0, 28.0]], "adsorbate": ["Br -0.93 -4.34 0.76", "H -0.67 -0.69 -0.20"], "nearest_atoms_of_the_slab": ["O 0.00 0.00 0.00", "O -1.71 -1.63 -1.62", "Ga -0.40 1.46 -1.15", "Zn -2.02 -3.52 -1.27", "Zn 0.07 -6.02 -0.84", "In 1.71 -0.65 -1.08", "O -2.27 1.32 -1.33", "Ga -2.87 -0.26 -2.09", "O 1.01 -2.22 -2.09", "O -0.76 -4.78 -2.29", "O 0.97 1.05 -2.29", "In -0.53 -1.70 -3.48", "O -0.98 -7.59 -0.59", "Zn 1.22 -4.09 -2.14", "O 1.88 -5.71 -1.38"]}}, "orbital_levels_from_the_vacuum_eV": {"about": "A thin slab's edges differ from a thick crystal's, and may be those of either face. An empty level within 1.2 eV of the vacuum is left out.", "r²SCAN+rVV10": {"clean_slab_over_the_whole_zone": {"highest_filled": -7.22, "lowest_empty": -5.28}, "free_adsorbate": {"highest_filled": -7.74}, "with_the_adsorbate_on_the_mesh": {"highest_filled": -6.96, "lowest_empty": -5.18, "shares_of_those_on_the_adsorbate": [0.01, 0.01]}}, "HSE06": {"clean_slab_over_the_whole_zone": {"highest_filled": -8.01, "lowest_empty": -4.99}, "free_adsorbate": {"highest_filled": -8.37}, "with_the_adsorbate_on_the_mesh": {"highest_filled": -7.81, "lowest_empty": -4.88, "shares_of_those_on_the_adsorbate": [0.02, 0.01]}}}, "runs_below": "They are those on the slab with its adsorbate, and any that ran out of memory. The references' had like inputs, and are left out with their warnings. The first steps were stopped after six on purpose, which the DFT code can call a failure.", "run_times": ["search for poses with the learned potential PET-MAD-S 1.6.0 and D3 (95 atoms): 719 s on 16 vCPUs (AMD EPYC).", "r²SCAN+rVV10 first steps from several poses in the DFT code, 5 runs (95 atoms): 232 to 288 s each on 8 vCPUs (AMD EPYC).", "r²SCAN+rVV10 relaxation, 10 runs (95 atoms): 95 to 346 s each on 8 vCPUs (AMD EPYC).", "relaxations with a learned potential, and not DFT (95 atoms): 28 s on one shared H100.", "r²SCAN+rVV10 single point, 2 runs (95 atoms): 109 to 201 s each on 8 vCPUs (AMD EPYC).", "rev-vdW-DF2 and RPBE single points (95 atoms): 49 s on 8 vCPUs (AMD EPYC).", "HSE06 single point (95 atoms): 14 s on one H200.", "ωB97M-V single point (95 atoms): 18 s on one H200."]}